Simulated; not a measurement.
{"formula": "Ba2BiNiO6", "space_group": "Fm-3m", "property": "band gap", "method": {"name": "HSE06, without phonons or spin–orbit coupling", "program": "dft", "known_error": "In our tests HSE06 and r²SCAN disagreed on which magnets are half-metals, as on Co₂MnSi and Co₂FeSi, and we have no test of one spin's gap against measurement."}, "notes": ["HSE06 exaggerates a metal's splitting of the spins, and can make a half-metal of one that really has no such gap, or no moments.", "The calculation keeps the crystal's symmetry, so it could miss a gap that needs orbitals or charges to order, or atoms to pair.", "The remaining notes are on the crystal's structure and ground state.", "r²SCAN+U can choose the wrong magnetic order, or give one to a crystal that really has none."], "caution": "The crystal's structure or ground state is in some doubt; see the notes after the results.", "structure": {"cell": {"a": 8.214}, "sites": [["Ba", "8c", 0.25, 0.25, 0.25], ["Bi", "4a", 0, 0, 0], ["Ni", "4b", 0.5, 0.5, 0.5], ["O", "24e", 0.2551, 0, 0]], "relaxed_in": "r²SCAN+U (U = 2.4 eV on Ni)", "starting_structure": "a calculated one from the Open Quantum Materials Database"}, "values": {"band_gap_eV": 0.0, "gap_of_one_spin_eV": 2.04, "sizes_of_the_largest_moments_within_atomic_spheres_μB": {"Ni": 1.32}}, "ground_state": {"method": "r²SCAN+U", "program": "dft", "energy_above_hull_meV_per_atom": 67, "band_gap_eV": 0.0, "band_gap_with_spin_orbit_eV": 0.0, "magnetic_order": "ferromagnetic"}, "notes_on_the_results": {"notes": ["It is a half-metal in HSE06: the minority spin has a gap of 2.04 eV, with the Fermi level about 0.8 eV above the gap's lower edge.", "In r²SCAN+U it is a half-metal too.", "The remaining notes are on the crystal's structure and ground state.", "The crystal comes out as a metal with its U, which suits insulators: a U favours moments, and an order of charges or orbitals that would open a gap can be missed."]}, "run_times": {"this_property": ["HSE06 single point with band energies, 2 runs (10 atoms, 5×5×5 k-mesh, bands at 7 k-points, spin-polarised): 37 to 43 s each on 16 vCPUs (AMD EPYC).", "PBEsol+U single point, 2 runs (10 atoms, 16 k-points, spin-polarised): 6 s each on 4 vCPUs (AMD EPYC).", "PBEsol+U search for the lowest filling of the orbitals (10 atoms, 16 k-points, spin-polarised, light settings): 10 s on 4 vCPUs (AMD EPYC).", "Together these used 23 vCPU-minutes."]}}